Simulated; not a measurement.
{"formula": "KLiUSe3", "space_group": "Cmcm", "property": "orbital make-up of the electronic states", "method": {"name": "r²SCAN+rVV10, with Löwdin's projections of the states", "program": "our DFT code", "known_error": "In our tests on 61 crystals, our DFT code and VASP agreed within 0.05 eV on a centre and 1 point on a share nine times in ten, but another choice of orbitals often changes a share by 10 to 60% of itself, and typically moves a centre by 0.1 eV, or by 0.3 for an early metal's d and 0.7 for a metal's p."}, "notes": ["Our DFT code projects the states on free atoms' orbitals, made orthogonal by Löwdin's method, and our own script averages over energy, so counts and shares are approximate.", "A shell's centre is the mean energy of the middle 80% of its filled states, over all its element's atoms, and its marks are the means around their 10% and 90% points. Its count includes its share of the bonds, so a formally empty shell has one too.", "Energies are from the Fermi level, and states are counted down to −12 eV, or −17 for K 3p, U 6d and Se 4p. A shell may have gaps between its marks, so its centre is a mean and needn't be a level. Weight in a distant band can pull a mark far out, and the centre too.", "In reality the 5f states of U are much changed by spin–orbit coupling and by correlation, which are left out, so their figures are only a rough guide.", "Densities of states are of both spins, and are converged to about 5%, except beside narrow peaks and in dips. Those at the Fermi level are averaged over about 0.1 eV, so beside a steep edge they take in its tail.", "The empty d shell of K isn't projected on, though those of Ca, Sr and Ba are. So the other atoms' figures take in part of that weight, and can read up to about a fifth higher than they would beside one of those three.", "The rest of the states lies in shells that aren't named, such as most elements' outer s, or in no orbital, as between the atoms. Most metals' empty p shells aren't projected on, so their neighbours' counts and shares take in part of that weight.", "The d shell of U is wide enough to take in part of the neighbours' states, so its weight in the filled states and at the Fermi level can be too high.", "These states are calculated without spin–orbit coupling, which would split Se 4p.", "The remaining notes are on the crystal's structure and ground state.", "A partly filled 5f shell has several states in r²SCAN, and a calculation can end in one that is up to 0.1 eV per atom above the lowest, with another gap and another ranking of the magnetic orders.", "The ground state's moments on uranium are the spins alone, without the orbital moments that spin–orbit coupling brings. The real moments on uranium, and their order, may be quite different, or they may vanish.", "r²SCAN puts the filled 5f levels of uranium too high and the empty ones too low, which can close a gap, and then makes its magnetic order unreliable.", "r²SCAN+rVV10 can give a metal moments that are too large, or that the real one lacks, and can choose the wrong order."], "caution": "The crystal's structure or ground state is in some doubt; see the notes after the results.", "structure": {"cell": {"a": 4.215, "b": 14.006, "c": 10.898}, "sites": [["K", "4c", 0, 0.2574, 0.25], ["Li", "4c", 0, 0.537, 0.25], ["U", "4a", 0, 0, 0], ["Se", "4c", 0, 0.9391, 0.25], ["Se", "8f", 0, 0.3707, 0.5543]], "relaxed_in": "r²SCAN+rVV10", "starting_structure": "a calculated one from the Open Quantum Materials Database"}, "values": {"filled_shells": {"K 3p": {"electrons_per_atom": 6.0, "centre_eV": -14.27, "lower_mark_eV": -14.4, "upper_mark_eV": -14.1}, "U 6d": {"electrons_per_atom": 2.4, "centre_eV": null, "lower_mark_eV": null, "upper_mark_eV": -2.4}, "U 5f": {"electrons_per_atom": 2.9, "centre_eV": -1.05, "lower_mark_eV": -2.5, "upper_mark_eV": -0.2}, "Se 4p": {"electrons_per_atom": 4.7, "centre_eV": -2.73, "lower_mark_eV": -3.9, "upper_mark_eV": -1.8}}, "states_at_the_fermi_level_per_eV_per_atom": 0.34, "mean_states_per_eV_per_atom_in_ranges_from_the_fermi_level": {"−1.5 to 0 eV": 0.22, "−0.3 to 0 eV": 0.31, "0 to 0.3 eV": 0.26, "0 to 1.5 eV": 0.63}, "shares_at_the_fermi_level_percent": {"U 5f": 82, "Se 4p": 10, "U 6d": 4, "the rest": 3}, "states_at_the_fermi_level_per_eV_per_atom_of_its_element": {"U 6d": 0.085, "U 5f": 1.7, "Se 4p": 0.068}}, "ground_state": {"method": "r²SCAN+rVV10", "program": "our DFT code", "energy_above_hull_meV_per_atom": 0, "magnetic_order": "ferromagnetic", "kind_of_order_is_decided_in_this_method": false}, "notes_on_the_results": {"notes": ["Part of U 6d lies far down, among the s bands, which pull its lower mark down to −12.8 eV, and can pull its centre too, which comes out at −4.46 eV, so neither is given as a value.", "Within 1.5 eV of the Fermi level the density of states, per eV and atom and averaged over about 0.1 eV, is highest (2.07) at the upper end of that range. Unaveraged, it is under 0.002, as in a gap or a very light band, from about −1.44 to −0.89 eV.", "The remaining notes are on the crystal's structure and ground state.", "The magnetic order is undecided, since the lowest states are too close to rank with confidence.", "The gap depends on the order: in r²SCAN+rVV10 and on the same k-points, another state, with opposed spins and no net moment, has a gap of 0.77 eV."]}, "run_times": {"this_property": ["Our DFT code, r²SCAN+rVV10 single point with density of states (12 atoms, 324 k-points, 1,536-point k-mesh for the density of states, spin-polarised): 98 s on 16 vCPUs (AMD EPYC)."]}}